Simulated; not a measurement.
{"formula": "AgZnIrF6", "space_group": "P-31c", "property": "phonon spectrum", "method": {"name": "harmonic phonons by finite displacements in r²SCAN", "program": "The DFT code for the forces and phonopy 4.13 for the interpolation, with our own scripts for the force constants and sums", "known_error": "In our tests of r²SCAN on insulators without moments, the highest optical frequency at Γ, without any longitudinal shift, was typically 1.3% from the measured one (91 crystals) and the entropy at 298 K 1.2% (62), with nine in ten within about 6 and 4%, but one soft polar mode was 30% too low."}, "notes": ["The force constants are from frozen waves at 4 distinct wavevectors, on a superlattice that is at least 10 Å across.", "The LO–TO splitting is from Born charges and ε∞ found by perturbation theory with r²SCAN.", "The sums over the modes are given whether or not the crystal survives to each temperature, and leave out anharmonicity and thermal expansion.", "An instability between the calculated wavevectors could be missed, as could a weak one to a uniform strain.", "The Debye temperature is that of a Debye spectrum with the same mean frequency, and can lie far from the usual one, which rests on the sound waves.", "The dispersion's lines are in the reciprocal axes of the conventional cell, and run from Γ up to the wave that doubles the primitive cell. A point with * is interpolated, which is least sure for the lowest branches, and can make a real mode imaginary. At ζ = 0 the longitudinal modes have their shift for that direction.", "The values leave out spin–orbit coupling.", "The remaining notes are on the crystal's structure and ground state.", "r²SCAN puts Cu's and Ag's filled d levels too high, so such a compound's gap is typically 1 to 2 eV too narrow, and can close.", "With spin–orbit coupling a gap in r²SCAN is usually too narrow, so it needn't be nearer the real one than the gap without."], "structure": {"cell": {"a": 5.398, "c": 10.194}, "sites": [["Ag", "2b", 0, 0, 0], ["Zn", "2c", "1/3", "2/3", 0.25], ["Ir", "2d", "2/3", "1/3", 0.25], ["F", "12i", 0.0036, 0.359, 0.6471]], "relaxed_in": "r²SCAN", "starting_structure": "a calculated one from the Alexandria database"}, "values": {"has_imaginary_modes": false, "highest_frequency_cm-1": 527, "optical_frequencies_at_gamma_cm-1": [41, 41, 56, 75, 75, 75, 91, 91, 109, 124, 132, 140, 140, 143, 143, 175, 175, 176, 176, 182, 182, 197, 201, 214, 214, 216, 216, 266, 266, 275, 275, 308, 317, 363, 363, 369, 369, 408, 409, 458, 458, 465, 465, 480, 492, 492, 497, 497, 522, 522, 527], "frequencies_at_zone_boundary_cm-1": {"A": [25, 25, 25, 25, 40, 40, 84, 84, 84, 84, 101, 101, 130, 130, 141, 141, 141, 141, 176, 176, 176, 176, 182, 182, 200, 200, 215, 215, 215, 215, 270, 270, 270, 270, 317, 317, 367, 367, 367, 367, 408, 408, 461, 461, 461, 461, 495, 495, 495, 495, 522, 522, 527, 527], "M": [32, 32, 36, 52, 62, 70, 74, 74, 79, 83, 88, 103, 109, 116, 130, 133, 148, 155, 160, 163, 166, 166, 171, 181, 189, 197, 216, 217, 218, 224, 277, 277, 279, 282, 319, 321, 370, 372, 378, 382, 401, 401, 462, 471, 472, 474, 493, 495, 500, 502, 507, 516, 522, 524], "L": [34, 34, 49, 49, 57, 57, 76, 76, 82, 82, 95, 95, 112, 112, 131, 131, 155, 155, 160, 160, 164, 164, 175, 175, 195, 195, 218, 218, 220, 220, 276, 276, 281, 281, 320, 320, 369, 369, 382, 382, 401, 401, 467, 467, 471, 471, 497, 497, 500, 500, 511, 511, 523, 523]}, "dispersion_cm-1": {"(ζ, 0, 0)": {"ζ = 0": [0, 0, 0, 41, 41, 56, 75, 75, 75, 91, 100, 109, 124, 132, 140, 140, 143, 143, 175, 176, 176, 182, 182, 185, 197, 201, 214, 216, 216, 218, 266, 266, 275, 275, 308, 317, 363, 363, 369, 396, 408, 409, 458, 458, 465, 480, 492, 492, 497, 497, 522, 522, 527, 527], "ζ = 1/4*": [19, 31, 37, 43, 59, 68, 74, 78, 79, 81, 93, 106, 111, 111, 139, 144, 146, 151, 161, 169, 177, 180, 184, 188, 188, 191, 213, 214, 214, 218, 272, 275, 275, 279, 313, 320, 367, 371, 373, 388, 403, 407, 462, 467, 472, 477, 485, 494, 497, 499, 520, 520, 522, 526], "ζ = 1/2": [32, 32, 36, 52, 62, 70, 74, 74, 79, 83, 88, 103, 109, 116, 130, 133, 148, 155, 160, 163, 166, 166, 171, 181, 189, 197, 216, 217, 218, 224, 277, 277, 279, 282, 319, 321, 370, 372, 378, 382, 401, 401, 462, 471, 472, 474, 493, 495, 500, 502, 507, 516, 522, 524]}, "(ζ, ζ, 0)": {"ζ = 0": [0, 0, 0, 41, 41, 56, 75, 75, 75, 91, 100, 109, 124, 132, 140, 140, 143, 143, 175, 176, 176, 182, 182, 185, 197, 201, 214, 216, 216, 218, 266, 266, 275, 275, 308, 317, 363, 363, 369, 396, 408, 409, 458, 458, 465, 480, 492, 492, 497, 497, 522, 522, 527, 527], "ζ = 1/3*": [51, 51, 54, 54, 67, 67, 69, 69, 73, 73, 80, 94, 121, 121, 129, 131, 133, 133, 167, 167, 171, 174, 181, 181, 194, 194, 202, 202, 223, 227, 278, 278, 290, 295, 318, 318, 370, 374, 375, 375, 398, 398, 466, 466, 477, 483, 488, 488, 505, 505, 505, 513, 523, 523], "ζ = 1/2": [32, 32, 36, 52, 62, 70, 74, 74, 79, 83, 88, 103, 109, 116, 130, 133, 148, 155, 160, 163, 166, 166, 171, 181, 189, 197, 216, 217, 218, 224, 277, 277, 279, 282, 319, 321, 370, 372, 378, 382, 401, 401, 462, 471, 472, 474, 493, 495, 500, 502, 507, 516, 522, 524]}, "(0, 0, ζ)": {"ζ = 0": [0, 0, 0, 41, 41, 56, 75, 75, 91, 91, 96, 109, 124, 133, 140, 140, 143, 143, 175, 175, 176, 176, 182, 183, 197, 201, 214, 214, 216, 216, 266, 266, 275, 275, 317, 317, 363, 363, 369, 369, 408, 409, 458, 458, 465, 465, 492, 492, 497, 497, 522, 522, 527, 527], "ζ = 1/4*": [13, 13, 22, 36, 36, 52, 78, 78, 89, 89, 97, 106, 126, 132, 140, 140, 142, 142, 175, 175, 176, 176, 182, 183, 198, 201, 214, 214, 216, 216, 267, 267, 274, 274, 317, 317, 364, 364, 369, 369, 408, 409, 459, 459, 464, 464, 493, 493, 497, 497, 522, 522, 527, 527], "ζ = 1/2": [25, 25, 25, 25, 40, 40, 84, 84, 84, 84, 101, 101, 130, 130, 141, 141, 141, 141, 176, 176, 176, 176, 182, 182, 200, 200, 215, 215, 215, 215, 270, 270, 270, 270, 317, 317, 367, 367, 367, 367, 408, 408, 461, 461, 461, 461, 495, 495, 495, 495, 522, 522, 527, 527]}}, "density_of_states": {"bin_width_cm-1": 40, "percent_of_modes": [4, 12, 10, 8, 14, 7, 5, 5, 1, 8, 3, 7, 10, 5]}, "mean_frequency_cm-1": 256, "mean_frequency_by_element_cm-1": {"Ag": 86, "Zn": 183, "Ir": 172, "F": 311}, "debye_temperature_of_the_mean_frequency_K": 492, "widest_gap_cm-1": 49, "branch_groups": [{"branches": 30, "range_cm-1": [0, 227], "kinetic_energy_percent": {"F": 48, "Ag": 20, "Zn": 17, "Ir": 16}}, {"branches": 4, "range_cm-1": [266, 301], "kinetic_energy_percent": {"F": 96}}, {"branches": 2, "range_cm-1": [308, 322], "kinetic_energy_percent": {"F": 87, "Zn": 13}}, {"branches": 6, "range_cm-1": [363, 409], "kinetic_energy_percent": {"F": 88, "Zn": 11}}, {"branches": 12, "range_cm-1": [458, 527], "kinetic_energy_percent": {"F": 90}}], "zero_point_energy_meV_per_atom": 47.7, "vibrational_free_energy_meV_per_atom": {"50 K": 47, "100 K": 43, "200 K": 28, "298 K": 3, "600 K": -112, "1000 K": -323}, "vibrational_entropy_J_per_K_mol_atoms": {"50 K": 3.8, "100 K": 9.7, "200 K": 20.1, "298 K": 28.1, "600 K": 44.1, "1000 K": 56.5}, "isochoric_heat_capacity_J_per_K_mol_atoms": {"50 K": 5.9, "100 K": 11.6, "200 K": 18.3, "298 K": 21.3, "600 K": 23.9, "1000 K": 24.6}, "isochoric_specific_heat_at_298_K_J_per_g_K": 0.4, "mean_on_site_force_constant_N_per_m": {"Ag": 56, "Zn": 167, "Ir": 628, "F": 134}, "rms_displacement_along_one_axis_at_298_K_Å": {"Ag": 0.127, "Zn": 0.125, "Ir": 0.11, "F": 0.147}, "rms_displacement_along_one_axis_at_0_K_Å": {"Ag": 0.046, "Zn": 0.047, "Ir": 0.034, "F": 0.067}, "rms_displacement_by_axis_at_298_K_Å": {"Ag": {"c": 0.117, "perpendicular to c": 0.132}, "Zn": {"c": 0.155, "perpendicular to c": 0.107}, "Ir": {"c": 0.129, "perpendicular to c": 0.098}, "F": {"c": 0.167, "perpendicular to c": 0.136}}}, "ground_state": {"method": "r²SCAN", "program": "dft", "energy_above_hull_meV_per_atom": 48, "magnetic_order": "none"}, "notes_on_the_results": {"notes": ["The optical frequencies at Γ are without the shift of the longitudinal modes, which takes none above the highest.", "The zone's boundary is listed only where a wave doubles the cell. The softest mode there has 43% of its kinetic energy on Ir, 25% on F, 17% on Ag and 14% on Zn, and moves the atoms mostly perpendicular to c."]}, "run_times": {"this_property": ["r²SCAN single point (18 atoms, 144 k-points): 13 s on 4 vCPUs (AMD EPYC).", "r²SCAN single point, 47 runs: from 10 s (18 atoms, 144 k-points) to 46 s (36 atoms, 72 k-points) on 16 vCPUs, summing to 22 min.", "r²SCAN DFPT permittivity and Born charges with their ground state (18 atoms, 75 k-points, further k-points of its own for the field's response): 36 s on 16 vCPUs (Intel Xeon).", "phonopy, phonon spectrum and thermal properties from given force constants (18 atoms): 11 s on 4 vCPUs (Intel Xeon).", "phonopy, phonon density of states from given force constants (18 atoms): 5 s on 4 vCPUs (Intel Xeon).", "phonopy, phonon dispersion from given force constants (18 atoms): 2 s on 4 vCPUs (Intel Xeon).", "Together these used 5.9 vCPU-hours."]}}